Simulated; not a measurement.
{"film": "amorphous Ga₂O₃", "defect": "an oxygen vacancy", "method": "Plane-wave PAW DFT in VASP 6.6.1, with the potentials In_d, Ga_d_GW, Zn, O and H, at 450 eV, in a periodic amorphous cell of about 72 metal atoms, made self-consistent at the one k-point (¼, ¼, ¼). Each run begins with a rough one in PBEsol, which in a charged cell gives a BRMIX warning, as it starts from neutral atoms. Every run is a single point at a structure that r²SCAN relaxed in our DFT code, in a cell that a learned potential had quenched. A defect's structure is a minimum from a search about one site. It needn't be the lowest there, nor its charge the stable one. The cell has one defect for about 100 O, and a uniform background cancels any charge. Its O are matched to the perfect film's by the least movement, which also names any vacant site, and a distance from the defect is from the nearest of that site and its H. r²SCAN and LAK are meta-GGAs, and HSE06 is a screened hybrid. A quadrupole coupling, as NMR sees it, is C_Q = eQV_zz/h, where V_zz is the largest principal value in size of the electric field gradient at the nucleus, with the atoms at rest and no spin. η is that tensor's asymmetry, from 0 to 1, and near 1 the sign of C_Q means little. Q is 2.85783 for ²H, −25.58 for ¹⁷O, 772 for ¹¹⁵In, 107 for ⁷¹Ga and 122 for ⁶⁷Zn, in mb (Pyykkö, Mol. Phys. 116, 1328, 2018), the last good to 8%. The cores are frozen, so their polarisation is left out. The atoms described are any H, any hydroxyl's O, the nearest metal to any H on metal and, where electrons are trapped, the nearby metal or pair of metals whose spheres gain most s electrons in r²SCAN. Beside an H, those must also match the metals that hold the electrons in our DFT code. If that leaves no O or no metal, the most changed one is added, which is that within 4 Å whose 1s level the defect moves most, up or down. In, Ga and Zn count as bonded to O within 2.65, 2.35 and 2.5 Å, and to H within 2.45, 2.2 and 2.25, and H to O within 1.3.", "film's_making": "The film is modelled by 8 cubic, periodic and stoichiometric cells of 180 atoms, with no surface and no hydrogen of their own. A learned potential cooled each from a melt, at 10 K/ps from 1,900 to 700 K, at no pressure. r²SCAN relaxed the cells to zero pressure, though a cube keeps a shear stress of about 1 GPa, and aged them: it put a vacancy (neutral, and +2) or a proton at each O, or a hydride beside each metal atom, relaxed, undid that and relaxed again, and kept any form that was over 0.04 eV lower with no O–O or metal–metal bond. A wider search can still find lower ones. A sputtered or ALD film isn't made so, and its structure may differ.", "known_errors": "Against PySCF's r²SCAN with all electrons in 11 small molecules, the gradients at In, Ga and Zn were on average 10 to 12% too small with the usual potentials, and 2 to 4% with semicore ones, which free the next s and p shells. With either they were about 4% too small at O, and 3% too large at H. In four cells of amorphous InGaZnO₄, semicore potentials raised In's by 10%, Ga's by 9% and Zn's by 4%. No value here is corrected for that. In five defects' cells with the usual potentials, a cutoff of 600 eV or four k-points moved an element's in r²SCAN by under 1% on average. No larger cell was tried, and no second code has repeated a film.", "lab_check": "Against seven measured couplings of Zn, Ga and O in crystalline oxides and hydroxides, r²SCAN's median miss was 20%, which misses our bar of 15%, LAK's 20% and HSE06's 18%. r²SCAN's were 20 to 26% too small at three Ga, 43% at the one Zn, and up to 17% too large at three O. With semicore potentials, which we tried afterwards, its median miss was 18%. We found none at In or H, or in a film.", "series": "Quadrupole couplings: oxygen vacancies in amorphous Ga₂O₃", "cell": {"name": "cell 5, site 136", "atoms_with_no_defect": "Ga72 O108", "side_Å": 12.87, "film's_density_g/cm³": 5.26}, "charge": "0", "metals_about_the_vacant_site_in_the_perfect_film": "Ga3", "atoms_within_4_Å_of_the_defect_or_described_below,_by_their_numbers_in_this_cell,_xyz_in_Å": "the vacant site: 0.00 0.00 0.00; Ga 36: 1.07 -0.92 -0.22; Ga 60: 0.65 1.56 -0.06; O 150: -0.60 -1.57 -1.13; Ga 58: -2.09 -0.94 -0.32; O 170: -0.96 2.51 0.19; O 156: -2.54 0.17 1.12; O 74: -0.17 1.60 -2.34; O 100: 2.06 -0.76 -1.89; O 144: 2.85 -0.61 0.73; O 172: 1.02 -2.85 0.18; O 103: 1.54 2.04 1.68; Ga 45: -2.30 1.94 1.32; O 122: 2.21 2.23 -1.08; O 84: -2.81 -0.18 -1.84; Ga 16: -1.52 0.57 -2.97; Ga 33: 2.91 0.83 1.86; O 104: -2.72 -2.23 0.84; Ga 55: -0.11 -3.41 -1.27; Ga 26: 2.93 0.82 -2.02; O 177: 0.33 -1.57 3.39", "about_this_form": ["The film doesn't go back once this defect is undone, so its changes include a lasting rearrangement."], "nuclei": [{"nucleus": "¹⁷O of atom 172", "is": "the most changed O within 4 Å", "neighbours_(and_how_many_O_each_metal_has)": "Ga at 1.83 Å (4 O), Ga at 1.93 Å (5 O), Ga at 1.97 Å (4 O)", "from_the_defect_Å": 3.03, "in_the_perfect_film": "Ga at 1.84 Å (4 O), Ga at 1.88 Å (5 O), Ga at 1.89 Å (4 O)", "moved_from_there_Å": 0.14, "in_the_perfect_film_in_r²SCAN": {"C_Q_MHz": 5.87, "η": 0.44}, "C_Q_MHz": {"r²SCAN": 5.62, "LAK": 5.25, "HSE06": 5.83}, "η": {"r²SCAN": 0.32, "LAK": 0.32, "HSE06": 0.32}}, {"nucleus": "⁷¹Ga of atom 60", "is": "a metal with a share of the trapped electrons", "neighbours": "O at 1.89, 1.98 and 2.02 Å; nearest metal Ga at 2.52 Å", "from_the_defect_Å": 1.69, "in_the_perfect_film": "O at 1.83, 1.91, 1.92, 2.03 and 2.16 Å; nearest metal Ga at 3.13 Å", "moved_from_there_Å": 0.36, "s_electrons_gained_in_r²SCAN": 0.14, "in_the_perfect_film_in_r²SCAN": {"C_Q_MHz": -20.8, "η": 0.12}, "C_Q_MHz": {"r²SCAN": 17.6, "LAK": -18.9, "HSE06": -18.3}, "η": {"r²SCAN": 0.96, "LAK": 0.97, "HSE06": 0.99}}, {"nucleus": "⁷¹Ga of atom 36", "is": "a metal with a share of the trapped electrons", "neighbours": "O at 1.94, 1.97, 2.01 and 2.04 Å; nearest metal Ga at 2.52 Å", "from_the_defect_Å": 1.43, "in_the_perfect_film": "O at 1.83, 1.84, 1.86 and 1.88 Å; nearest metal Ga at 3.00 Å", "moved_from_there_Å": 0.38, "s_electrons_gained_in_r²SCAN": 0.05, "in_the_perfect_film_in_r²SCAN": {"C_Q_MHz": 11.8, "η": 0.26}, "C_Q_MHz": {"r²SCAN": -16.9, "LAK": -18.4, "HSE06": -18.0}, "η": {"r²SCAN": 0.88, "LAK": 0.8, "HSE06": 0.84}}], "other_atoms_within_4_Å": {"columns": "the atom (and its neighbours), its distance from the defect in Å, C_Q in MHz in the perfect film in r²SCAN, the same here in r²SCAN, LAK and HSE06, and η here in r²SCAN", "rows": ["O 150 (Ga3) 2.03 6.05 4.76 4.49 4.88 0.81", "Ga 58 (4 O, was 5 O) 2.31 -8.1 33.1 33.1 33.8 0.42", "O 170 (Ga3) 2.70 6.39 6.59 6.24 6.76 0.38", "O 156 (Ga3) 2.78 4.83 5.34 4.91 5.57 0.28", "O 74 (Ga2, was Ga3) 2.84 6.08 5.83 5.46 6.02 0.66", "O 100 (Ga3) 2.90 6.02 5.97 5.60 6.14 0.31", "O 144 (Ga3) 3.00 5.33 5.08 4.73 5.23 0.50", "O 103 (Ga3) 3.06 5.69 5.00 4.62 5.16 0.40", "Ga 45 (4 O) 3.29 -22.3 -15.8 -15.7 -16.1 0.35", "O 122 (Ga3) 3.32 6.26 5.54 5.23 5.70 0.24", "O 84 (Ga3) 3.37 5.53 5.63 5.29 5.81 0.14", "Ga 16 (4 O) 3.38 14.9 20.1 20.2 20.8 0.96", "Ga 33 (4 O) 3.55 -16.1 -17.1 -17.2 -17.8 0.74", "O 104 (Ga3) 3.62 6.15 5.64 5.30 5.80 0.30", "Ga 55 (5 O, was 4 O) 3.64 -28.0 -23.6 -24.0 -24.7 0.20", "Ga 26 (4 O) 3.65 10.1 -13.7 -13.8 -14.4 0.89", "O 177 (Ga2) 3.75 5.75 5.82 5.52 5.96 0.80"]}, "run_times": ["r²SCAN ground state, with core levels and field gradients, in VASP, 2 runs (179 to 180 atoms): 735 to 764 s each on 16 vCPUs (AMD EPYC).", "LAK ground state, with core levels and field gradients, in VASP (179 atoms): 786 s on 16 vCPUs (AMD EPYC).", "HSE06 ground state, with core levels and field gradients, in VASP (179 atoms): 2,252 s on 16 vCPUs (Intel Xeon)."]}